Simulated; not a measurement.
{"reaction": "Cu(OiPr) → Cu(OH) + propene", "what": "Loss of an alkene from OiPr in isopropoxocopper, in the gas", "ligands": {"OiPr": "isopropoxo", "OH": "hydroxo"}, "about": "Each species is calculated as one uncharged molecule in vacuum, in its lowest form found, whatever its form in a real solid, liquid or vapour. Molecules are chosen to fill series, and some have never been made.", "series": ["Loss of an alkene from OiPr in M(OiPr), in the gas", "Loss of an alkene from X in CuX, in the gas"], "method": {"program": "The DFT code, in Gaussian basis sets, with all electrons and scalar relativity (X2C).", "structures": "Shapes, conformers and spins were searched with the learned potential OrbMol-v2. The lowest few of each spin were then relaxed in PBE0-D3(BJ), which also gave the harmonic vibrations. That used x2c-TZVPPall on C and H, and the energies' basis on other atoms.", "energies": "Single points on those structures, each with a search for lower electronic states, in x2c-TZVPPall (quadruple zeta from K on) with added diffuse functions, and with no counterpoise correction. Open shells are unrestricted, and so is a singlet where that lowers it. Each species has the spin that is lowest in ωB97M-V, which is the main method. ωB97M(2) is a double hybrid. Its second-order term can fail badly for a partly filled d shell, above all in the first row.", "CCSD(T)": "On restricted Hartree–Fock orbitals, in x2c-TZVPPall, plus MP2's change on going to x2c-QZVPPall with added diffuse functions. Hf to Hg instead have cc-pwCVTZ-PP and cc-pwCVQZ-PP, with core potentials. The valence is correlated, with any shells just under it, and the rest is frozen. It isn't extrapolated to a complete basis.", "thermal_terms": "An ideal gas at 1 bar, of rigid rotors with PBE0-D3(BJ)'s unscaled harmonic vibrations. The entropy of modes under about 100 cm⁻¹ is damped by Grimme's formula. Only one conformer counts, so entropies and free energies of floppy molecules are rough. All the methods share these terms, and the spin–orbit shift.", "charges_and_bond_orders": "Intrinsic charges and spin populations come from the DFT code's own form of intrinsic atomic orbitals, and bond orders are Wiberg–Mayer indices in similar orbitals.", "spin_orbit_coupling": "Only degenerate radicals' first-order lowering is counted, from their PBE0 orbitals, or for a free atom from the DFT code's built-in PBE atom."}, "check_against_measurements": "This kind of step is unchecked, as the check had no such case. On 16 measured enthalpies of reductive elimination (of H2, CH4, SiH4 or a halogen, mostly from groups 13 and 14), ωB97M-V is off by a mean of 11 kJ/mol (3.7%), and passes the marks that were set beforehand.", "check_of_the_search": "Of 139 random reactions that were searched again, with 2.5 times the effort and other random starts, 0 of 263 species and 2 of 32 saddles came out over 4 kJ/mol lower. The largest fall in a barrier was 41 kJ/mol (13%). The reaction enthalpies moved by a mean of 0.1 kJ/mol (0.04%). That leaves out 1 whose repeat hadn't ended.", "doubts": ["Some of these results are doubtful; see the notes after them."], "products_less_reactants": {"enthalpy_at_298_K_kJ_per_mol": {"ωB97M-V": 57.7, "PBE0-D3(BJ)": 69.8, "r²SCAN-D4": 69.2, "ωB97M(2)": 61.8, "CCSD(T)": 64.3}, "agreement": "The 5 values agree on its sign. They span 12 kJ/mol, or 21% of ωB97M-V's.", "its_parts_kJ_per_mol": {"ωB97M-V electronic energy": 67.2, "spin–orbit shift": 0.0, "PBE0-D3(BJ) zero-point energy": -13.3, "heating to 298 K": 3.8}, "PBE0-D3(BJ)_entropy_at_298_K_J_per_mol_K": 170, "ωB97M-V_Gibbs_energy_at_1_bar_kJ_per_mol": {"298 K": 7, "500 K": -29, "700 K": -64}, "D3(BJ)_dispersion's_part_of_PBE0's_value_kJ_per_mol": 9.1}, "barrier": {"path": "One step, in the reactant's spin, in which a hydrogen moves from the alkyl group's second carbon to the ligand's donor atom, whose bond to that group breaks. No other mechanism was searched, and one may be faster.", "search": "It's the lowest found in 16 tries with the learned potential OrbMol-v2, refined in ωB97M-V. It was followed downhill to both sides in ωB97M-V too.", "check_against_measurements": "This kind of step is unchecked, as the check had no such case. A check on 9 measured activation energies (of β-hydride elimination from alkyls of B, Al and Ga, and of the decay of SiH4, Si2H6 and GeH4) missed its marks, as only 5 gave a saddle in PBE0. With ωB97M-V added for such saddles, 9 of the same cases give one, and ωB97M-V is off by a mean of 10 kJ/mol (6.3%), and most on Si2H6, whose saddle lies under its products. Its changes between like molecules are 83% off, and too few are clear for a verdict.", "notes": ["PBE0-D3(BJ) gave no saddle here that could be followed down to both sides, so for this barrier the structures and vibrations of the saddle and the reactants are ωB97M-V's."], "from_the_separate_reactants_to_the_saddle_without_tunnelling": {"enthalpy_at_298_K_kJ_per_mol": {"ωB97M-V": 233.9, "PBE0-D3(BJ)": 211.5, "r²SCAN-D4": 199.3, "ωB97M(2)": 234.7, "CCSD(T)": 228.4}, "agreement": "The 5 values agree on its sign. They span 35 kJ/mol, or 15% of ωB97M-V's.", "its_parts_kJ_per_mol": {"ωB97M-V electronic energy": 252.0, "spin–orbit shift": 0.0, "ωB97M-V zero-point energy": -18.6, "heating to 298 K": 0.6}, "ωB97M-V_entropy_at_298_K_J_per_mol_K": 11, "ωB97M-V_Gibbs_energy_at_1_bar_kJ_per_mol": {"298 K": 231, "500 K": 228, "700 K": 226}, "D3(BJ)_dispersion's_part_of_PBE0's_value_kJ_per_mol": 0.5}, "saddle_in_ωB97M-V_with_PBE0's_charges_and_orders": {"imaginary_wavenumber_cm⁻¹": 1296, "breaking": [{"bond": "C–H", "length_Å": 1.611, "order": 0.29}, {"bond": "O–C", "length_Å": 1.593, "order": 0.72}], "forming": [{"bond": "O–H", "length_Å": 1.108, "order": 0.53}], "moving_hydrogen's_intrinsic_charge_e": 0.34, "centre's_intrinsic_charge_e": 0.45, "atoms_Å": "Cu 0.000 0.000 0.000; C 0.577 0.611 -3.597; C 0.410 -0.776 -3.027; C -0.552 -1.664 -3.658; O -0.383 -0.633 -1.653; H 1.166 0.561 -4.514; H -0.399 1.033 -3.837; H 1.083 1.282 -2.903; H 1.356 -1.223 -2.725; H -0.300 -2.716 -3.715; H -1.101 -1.275 -4.508; H -1.103 -1.278 -2.195"}}, "rates": {"method": "Transition-state theory for this one path, with no tunnelling or recrossing. It's capped where the step or its reverse would outrun the collisions of hard spheres 5 Å across. It's the forward rate alone, in the high-pressure limit, so a small molecule at a reactor's pressure can be far slower, and a surface far faster. The rates aren't checked against measurements, and an error of 10 kJ/mol changes one 8-fold at 300 °C. The methods share their entropies, whose error can be tenfold too, and isn't in the spread.", "200 °C": {"log10_of_the_rate_per_s": {"ωB97M-V": -12.3, "PBE0-D3(BJ)": -9.8, "r²SCAN-D4": -8.4, "ωB97M(2)": -12.3, "CCSD(T)": -11.6}, "spread_across_methods_in_powers_of_ten": 3.9, "in_ωB97M-V": {"set_by": "the saddle", "ΔH_kJ_per_mol": 235, "log10_of_the_prefactor_of_exp(−ΔH/RT)_per_s": 13.6}}, "300 °C": {"log10_of_the_rate_per_s": {"ωB97M-V": -7.7, "PBE0-D3(BJ)": -5.6, "r²SCAN-D4": -4.5, "ωB97M(2)": -7.7, "CCSD(T)": -7.2}, "spread_across_methods_in_powers_of_ten": 3.2, "in_ωB97M-V": {"set_by": "the saddle", "ΔH_kJ_per_mol": 235, "log10_of_the_prefactor_of_exp(−ΔH/RT)_per_s": 13.7}}, "400 °C": {"log10_of_the_rate_per_s": {"ωB97M-V": -4.4, "PBE0-D3(BJ)": -2.7, "r²SCAN-D4": -1.7, "ωB97M(2)": -4.5, "CCSD(T)": -4.0}, "spread_across_methods_in_powers_of_ten": 2.7, "in_ωB97M-V": {"set_by": "the saddle", "ΔH_kJ_per_mol": 235, "log10_of_the_prefactor_of_exp(−ΔH/RT)_per_s": 13.8}}}, "species": [{"species": "Cu(OiPr)", "name": "isopropoxocopper", "formula": "C3H7CuO", "spin": "singlet", "spins_tried": ["singlet", "triplet"], "starts_relaxed": {"by the learned potential": 30, "by DFT, until clearly higher": 4}, "in_PBE0-D3(BJ)": {"bonds_to_the_centre": [{"ligand": "OiPr", "count": 1, "distances_Å": {"Cu–O": 1.774}, "bond_order": 0.68, "relaxed_force_constant_N_per_m": 278, "ligand's_intrinsic_charge_e": -0.59}], "centre's_charge_e": {"intrinsic": 0.58, "Bader": 0.55}, "dipole_moment_D": 3.11, "highest_filled_level_eV": -6.37, "orbital_gap_eV": 3.84, "zero_point_energy_kJ_per_mol": 254.4, "entropy_at_298_K_J_per_mol_K": 339, "strongest_harmonic_infrared_bands_[cm⁻¹,km/mol]": [[1002, 45], [1197, 89], [1334, 48], [3097, 81], [3130, 46]], "atoms_Å": "Cu 0.000 0.000 0.000; C 0.784 -2.805 -1.414; C 0.553 -1.530 -2.207; C 1.863 -0.823 -2.510; O -0.373 -0.686 -1.593; H 1.426 -3.507 -1.952; H -0.166 -3.294 -1.198; H 1.270 -2.563 -0.461; H 0.095 -1.813 -3.169; H 2.363 -0.554 -1.571; H 1.678 0.094 -3.071; H 2.543 -1.456 -3.086"}}, {"species": "Cu(OH)", "name": "hydroxocopper", "formula": "HCuO", "spin": "singlet", "spins_tried": ["singlet", "triplet"], "starts_relaxed": {"by the learned potential": 14, "by DFT, until clearly higher": 6}, "in_PBE0-D3(BJ)": {"bonds_to_the_centre": [{"ligand": "OH", "count": 1, "distances_Å": {"Cu–O": 1.763}, "bond_order": 0.73, "relaxed_force_constant_N_per_m": 310, "ligand's_intrinsic_charge_e": -0.61}], "centre's_charge_e": {"intrinsic": 0.61, "Bader": 0.56}, "dipole_moment_D": 3.79, "highest_filled_level_eV": -6.85, "orbital_gap_eV": 4.24, "zero_point_energy_kJ_per_mol": 31.8, "entropy_at_298_K_J_per_mol_K": 245, "strongest_harmonic_infrared_bands_[cm⁻¹,km/mol]": [[634, 40], [802, 72], [3876, 42]], "atoms_Å": "Cu 0.000 0.000 0.000; O -0.950 0.888 -1.190; H -0.386 1.514 -1.651"}}, {"species": "propene", "name": "propene", "formula": "C3H6", "smiles": "C=CC", "spin": "singlet"}], "notes_on_the_results": {"doubts": ["CCSD(T) is unsure for Cu(OH), whose T1 diagnostic is 0.041."]}, "run_times": ["search over shapes, conformers and spins, with the learned potential OrbMol-v2, 3 runs (3 to 12 atoms): 18 to 31 s each on 4 vCPUs (AMD EPYC).", "PBE0-D3(BJ) relaxations and vibrations, in the DFT code, 3 runs (3 to 12 atoms): 12 to 387 s each on 4 vCPUs (AMD EPYC).", "single points in four functionals, with PBE0's charges and bond orders, in the DFT code, 5 runs (3 to 12 atoms): 27 to 625 s each on 4 vCPUs (AMD EPYC).", "CCSD(T) in a triple-zeta basis, and MP2 in a quadruple-zeta one, in the DFT code, 3 runs (12 atoms): 52 to 117 s each on 16 vCPUs (AMD EPYC).", "CCSD(T) in a triple-zeta basis, and MP2 in a quadruple-zeta one, in the DFT code (3 atoms): 12 s on 4 vCPUs (AMD EPYC).", "CCSD(T) in a triple-zeta basis, and MP2 in a quadruple-zeta one, in the DFT code (9 atoms): 7 s on 8 vCPUs (AMD EPYC).", "search for the saddle point, with the learned potential OrbMol-v2 (12 atoms): 165 s on 4 vCPUs (AMD EPYC).", "PBE0-D3(BJ) saddle search and vibrations, in the DFT code (12 atoms): 300 s on 4 vCPUs (AMD EPYC).", "ωB97M-V saddle search, relaxations and vibrations, in the DFT code (12 atoms): 606 s on 8 vCPUs (AMD EPYC)."]}